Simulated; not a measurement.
{"material": "amorphous Co₆₅Fe₂₂Nb₁₃", "nominal_atomic_percent": {"Co": 65.0, "Fe": 22.0, "Nb": 13.0}, "how_its_cells_were_made": "The learned potential PET-OMat-S 1.0 cooled 4 melts of about 100 atoms (starting temperature 1800 to 1900 K) at 15 to 43 K/ps, with its pressure corrected to DFT's, to 45% of their starting temperature, and then to 300 K in a few ps. VASP, in r²SCAN at one k-point, with collinear spin from a ferromagnetic start, then relaxed each glass's atoms and volume at 0 K. So fast a quench leaves more disorder than a real glass has, and the composition may really crystallise or unmix.", "cell": "Number 1 of 3. One cell's values scatter about the glass's.", "atoms_in_the_cell": {"Co": 65, "Fe": 22, "Nb": 13}, "structure": {"method": "A learned potential's quench, relaxed in r²SCAN by VASP.", "cubic_cell_side_angstrom": 10.648, "positions_angstrom": {"Co": [[3.36, 8.64, 2.04], [0.1, 5.84, 0.65], [8.75, 3.1, 4.35], [9.03, 5.01, 6.81], [3.52, 6.42, 2.91], [6.71, 1.46, 4.47], [1.35, 3.6, 4.02], [2.4, 9.03, 9.58], [1.72, 2.07, 0.23], [1.55, 7.84, 3.34], [6.12, 3.92, 4.41], [2.45, 3.54, 6.23], [8.31, 6.49, 0.13], [4.37, 2.08, 4.75], [10.51, 9.47, 3.58], [7.5, 3.89, 2.42], [5.51, 8.35, 2.92], [10.22, 7.16, 4.49], [3.56, 4.42, 4.28], [9.56, 7.56, 1.92], [2.58, 6.98, 0.58], [2.65, 0.02, 1.13], [6.05, 6.12, 9.21], [10.46, 4.96, 5.06], [2.24, 10.27, 7.32], [4.39, 3.09, 0.32], [8.72, 0.23, 4.06], [1.35, 8.86, 5.59], [7.69, 4.42, 8.97], [9.44, 9.17, 5.66], [0.68, 10.56, 9.95], [6.61, 8.33, 9.57], [5.33, 1.35, 9.27], [8.88, 4.11, 0.44], [1.88, 5.76, 9.37], [0.94, 4.72, 7.47], [0.13, 0.34, 5.93], [9.61, 3.13, 8.24], [10.64, 3.27, 1.98], [0.03, 1.64, 3.89], [3.91, 10.57, 5.59], [4.1, 7.48, 9.21], [6.68, 10.49, 2.52], [5.07, 6.88, 0.98], [4.92, 0.99, 0.92], [1.9, 7.5, 7.72], [0.55, 3.76, 9.99], [4.45, 0.03, 3.18], [0.24, 9.28, 7.87], [9.02, 10.06, 1.74], [0.99, 5.72, 2.88], [4.91, 3.71, 6.38], [6.98, 10.43, 8.37], [3.75, 8.09, 6.54], [7.92, 5.37, 4.63], [4.13, 5.24, 10.19], [6.41, 4.84, 0.45], [2.02, 10.35, 3.51], [7.99, 7.18, 6.0], [8.17, 6.79, 8.42], [6.85, 2.58, 0.28], [7.05, 6.25, 2.29], [3.61, 1.75, 7.35], [5.75, 2.29, 2.53], [6.0, 7.66, 7.32]], "Fe": [[9.5, 0.5, 8.18], [6.59, 5.35, 6.91], [2.88, 3.49, 9.01], [3.11, 0.74, 9.57], [7.21, 8.42, 1.2], [2.07, 1.41, 5.28], [7.58, 2.0, 8.68], [7.51, 3.2, 6.44], [8.39, 8.9, 7.58], [10.33, 7.04, 6.93], [9.91, 5.42, 9.06], [5.52, 3.6, 8.69], [0.23, 7.57, 9.63], [8.27, 0.88, 6.27], [10.38, 2.74, 6.05], [5.85, 1.41, 6.79], [4.91, 4.56, 2.3], [3.59, 8.57, 4.35], [9.34, 5.34, 2.72], [0.41, 0.75, 1.8], [8.36, 1.72, 2.21], [7.16, 0.25, 0.13]], "Nb": [[6.3, 9.51, 5.45], [4.65, 9.82, 7.99], [4.78, 9.39, 0.26], [7.98, 8.23, 3.71], [2.32, 4.46, 1.22], [3.88, 5.65, 7.45], [9.62, 1.73, 10.52], [0.9, 8.85, 1.19], [1.09, 1.81, 8.1], [2.99, 2.13, 2.61], [2.1, 6.27, 5.31], [5.39, 6.55, 4.76], [9.02, 9.18, 10.05]]}}, "density": {"method": "The volume that VASP's r²SCAN gave after the learned potential's quench.", "known_error": "Against 31 measured amorphous metals it was 3% high on average, and its root-mean-square error in a change was 9%.", "g_per_cm3": 8.62}}